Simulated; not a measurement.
{"formula": "Sc2MgCu2Au2Al", "space_group": "P-4m2", "property": "orbital make-up of the electronic states", "method": {"name": "r²SCAN, with Löwdin's projections of the states", "program": "our DFT code", "known_error": "In our tests on 61 crystals, our DFT code and VASP agreed within 0.05 eV on a centre and 1 point on a share nine times in ten, but another choice of orbitals often changes a share by 10 to 60% of itself, and typically moves a centre by 0.1 eV, or by 0.3 for an early metal's d and 0.7 for a metal's p."}, "notes": ["Our DFT code projects the states on free atoms' orbitals, made orthogonal by Löwdin's method, and our own script averages over energy, so counts and shares are approximate.", "A shell's centre is the mean energy of the middle 80% of its filled states, over all its element's atoms, and its marks are the means around their 10% and 90% points. Its count includes its share of the bonds, so a formally empty shell has one too.", "Energies are from the Fermi level, and states are counted down to −12 eV, or −17 for Sc 3d and Al 3p. A shell may have gaps between its marks, so its centre is a mean and needn't be a level. Weight in a distant band can pull a mark far out, and the centre too.", "Densities of states are of both spins, and are converged to about 5%, except beside narrow peaks and in dips. Those at the Fermi level are averaged over about 0.1 eV, so beside a steep edge they take in its tail.", "The rest of the states lies in shells that aren't named, such as most elements' outer s, or in no orbital, as between the atoms. Most metals' empty p shells aren't projected on, so their neighbours' counts and shares take in part of that weight.", "The d shell of Sc is wide enough to take in part of the neighbours' states, so its weight in the filled states and at the Fermi level can be too high.", "These states are calculated without spin–orbit coupling, which would split Au 5d."], "structure": {"cell": {"a": 4.519, "c": 6.529}, "sites": [["Sc", "1a", 0, 0, 0], ["Sc", "1c", 0.5, 0.5, 0.5], ["Mg", "1b", 0.5, 0.5, 0], ["Cu", "2g", 0, 0.5, 0.2656], ["Au", "2g", 0, 0.5, 0.7442], ["Al", "1d", 0, 0, 0.5]], "relaxed_in": "r²SCAN", "starting_structure": "a calculated one from the Open Quantum Materials Database"}, "values": {"filled_shells": {"Sc 3d": {"electrons_per_atom": 2.1, "centre_eV": -2.27, "lower_mark_eV": -5.8, "upper_mark_eV": -0.2}, "Cu 3d": {"electrons_per_atom": 9.8, "centre_eV": -3.11, "lower_mark_eV": -3.7, "upper_mark_eV": -2.5}, "Au 5d": {"electrons_per_atom": 9.6, "centre_eV": -5.46, "lower_mark_eV": -6.1, "upper_mark_eV": -4.3}, "Al 3p": {"electrons_per_atom": 2.8, "centre_eV": -3.29, "lower_mark_eV": -6.5, "upper_mark_eV": -0.5}}, "states_at_the_fermi_level_per_eV_per_atom": 0.49, "mean_states_per_eV_per_atom_in_ranges_from_the_fermi_level": {"−1.5 to 0 eV": 0.46, "−0.3 to 0 eV": 0.5, "0 to 0.3 eV": 0.42, "0 to 1.5 eV": 0.35}, "shares_at_the_fermi_level_percent": {"Sc 3d": 50, "Al 3p": 12, "Cu 3d": 6, "Au 5d": 5, "the rest": 26}, "states_at_the_fermi_level_per_eV_per_atom_of_its_element": {"Sc 3d": 0.99, "Cu 3d": 0.13, "Au 5d": 0.091, "Al 3p": 0.48}}, "ground_state": {"method": "r²SCAN", "program": "our DFT code", "energy_above_hull_meV_per_atom": 66, "magnetic_order": "none"}, "notes_on_the_results": {"notes": ["Within 1.5 eV of the Fermi level the density of states, per eV and atom and averaged over about 0.1 eV, is highest (0.51) at −0.45 eV. Within 1.5 eV of the Fermi level it is lowest (0.23) at +0.75 eV."]}, "run_times": {"this_property": ["Our DFT code, r²SCAN single point with density of states (8 atoms, 384 k-points, 2,250-point k-mesh for the density of states): 20 s on 16 vCPUs (AMD EPYC)."]}}